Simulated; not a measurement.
{"material": "amorphous Ge₄₇Se₃₀Te₂₃", "nominal_atomic_percent": {"Ge": 47.0, "Se": 30.0, "Te": 23.0}, "how_its_cells_were_made": "A learned potential (a NEP) cooled 6 melts of about 100 atoms (starting temperature 1200 K) at 0.7 K/ps, under 0.3 GPa, and another, PET-MAD, annealed them. VASP, in r²SCAN+rVV10 without spin, then relaxed each glass's atoms and volume at 0 K. The melts were cooled under a load, which was chosen to bring six trial glasses near their measured densities. So fast a quench leaves more disorder than a real glass has, and the composition may really crystallise or unmix.", "cell": "Number 3 of 6. One cell's values scatter about the glass's.", "atoms_in_the_cell": {"Ge": 47, "Se": 30, "Te": 23}, "structure": {"method": "A learned potential's quench, last relaxed in r²SCAN+rVV10 by our DFT code.", "cubic_cell_side_angstrom": 14.203, "positions_angstrom": {"Ge": [[0.02, 7.97, 8.31], [9.36, 5.68, 3.41], [3.86, 11.27, 12.07], [4.7, 3.25, 7.76], [7.24, 5.34, 9.07], [5.42, 13.52, 5.38], [13.04, 0.73, 10.61], [9.97, 7.08, 10.81], [12.13, 2.73, 5.86], [3.14, 0.88, 11.63], [0.53, 7.7, 11.62], [12.07, 7.49, 1.28], [10.77, 13.47, 13.91], [9.05, 6.92, 8.54], [7.82, 12.56, 9.23], [13.2, 4.0, 2.8], [7.53, 8.32, 2.27], [3.25, 9.48, 7.66], [11.15, 1.49, 9.03], [0.3, 10.29, 5.4], [8.61, 9.26, 7.95], [0.34, 2.03, 8.68], [8.72, 1.8, 11.5], [4.59, 8.96, 0.05], [2.48, 4.35, 11.19], [3.66, 0.57, 1.63], [12.64, 8.16, 13.03], [5.77, 1.32, 9.09], [0.91, 11.68, 2.17], [3.66, 11.41, 4.54], [7.16, 14.0, 11.23], [8.71, 13.42, 7.08], [6.62, 10.17, 6.81], [2.85, 4.68, 1.63], [12.86, 12.34, 13.14], [1.61, 3.75, 5.15], [10.33, 9.72, 4.38], [9.27, 5.27, 13.4], [0.71, 1.07, 12.22], [9.94, 2.16, 2.09], [0.91, 7.18, 3.87], [7.27, 11.44, 0.57], [5.99, 2.57, 3.49], [11.54, 11.03, 2.49], [6.11, 5.69, 11.3], [2.87, 6.75, 11.83], [12.1, 7.99, 6.74]], "Se": [[5.04, 3.42, 1.5], [6.07, 10.15, 12.77], [7.43, 6.01, 1.86], [2.59, 10.09, 13.9], [13.9, 6.19, 9.86], [10.66, 6.08, 7.05], [13.28, 12.11, 3.94], [4.34, 2.97, 11.75], [2.43, 13.32, 3.31], [0.38, 13.76, 14.07], [4.98, 8.8, 5.87], [4.23, 6.63, 13.86], [6.93, 0.87, 6.74], [8.91, 9.57, 0.86], [1.9, 9.67, 3.53], [10.97, 5.12, 11.62], [12.5, 3.45, 8.46], [13.5, 4.97, 5.05], [8.79, 10.48, 9.94], [1.79, 7.62, 6.79], [8.35, 8.26, 4.52], [12.1, 1.82, 3.2], [10.71, 10.03, 6.88], [5.31, 9.23, 2.31], [7.99, 7.16, 12.28], [11.28, 9.01, 11.24], [6.03, 5.11, 7.03], [13.46, 10.26, 14.08], [12.22, 8.11, 4.31], [2.16, 11.65, 6.53]], "Te": [[5.44, 11.72, 8.5], [8.61, 3.05, 9.14], [6.13, 0.04, 2.76], [0.89, 9.77, 10.02], [9.96, 13.32, 2.17], [11.16, 1.63, 12.77], [0.41, 6.73, 1.22], [4.55, 13.64, 13.38], [12.56, 12.4, 10.6], [8.48, 3.16, 4.31], [11.27, 14.12, 6.71], [3.3, 5.85, 4.03], [4.58, 7.64, 10.12], [7.76, 11.86, 5.1], [4.11, 2.18, 5.36], [0.17, 1.15, 6.14], [1.28, 2.63, 2.62], [8.83, 12.28, 12.66], [3.26, 0.01, 9.22], [0.52, 3.62, 12.78], [7.59, 3.21, 13.37], [11.16, 4.86, 1.16], [2.25, 4.22, 8.44]]}}, "density": {"method": "The volume that VASP's r²SCAN+rVV10 gave after the learned potential's quench.", "known_error": "It was about 4% under the measured density in 32 chalcogenide glasses and films.", "g_per_cm3": 5.05}, "thermal_conductivity": {"method": "Calculated by the harmonic theory of Allen and Feldman, in r²SCAN+rVV10 without spin, by our plane-wave PAW DFT code. That relaxed the cell's atoms again at its volume, to 0.003 eV/Å, and found its force constants by perturbation theory, at 300 eV and Γ. They were interpolated to 4×4×4 wavevectors, with the long-ranged forces of the Born charges. A mode's diffusivity sums its couplings to the others by the heat flux, and we gave that sum's delta function a Gaussian's standard deviation of 0.37 meV, which is four spacings of the lower half of the modes. The modes have Bose–Einstein statistics, and the structure is frozen at every temperature. Anharmonicity, the long free paths of sound waves, any electrons' heat and a film's interfaces are left out.", "known_error": "It usually reads low, and it failed its check on changes. For about 35 chalcogenide glasses and films at room temperature, it gave a median of about 0.75 of the measured value, and 0.6 to 1.15 for eight in ten. Most bulk selenides read about 0.7, as did Ge₂Sb₂Te₅, the best-measured film, while one laboratory's films and two Te-rich glasses mostly read high. It followed the changes among bulk Ge–Ga–Se glasses, but among like tellurides it did worse than assuming none. Other temperatures are unchecked, and many such glasses soften or crystallise below 600 K.", "at_300_k_w_per_m_k": 0.184, "along_x_y_and_z_at_300_k_w_per_m_k": [0.213, 0.183, 0.158], "by_temperature_w_per_m_k": {"100 K": 0.167, "150 K": 0.177, "200 K": 0.181, "250 K": 0.183, "300 K": 0.184, "400 K": 0.186, "500 K": 0.186, "600 K": 0.187}}, "dielectric_response": {"method": "Perturbation theory in r²SCAN+rVV10 by our DFT code, on one shifted k-point, with the ions' part from the harmonic modes at Γ. One soft mode can dominate that part in a cell.", "known_error": "These weren't checked against measurements, and defect levels in a quenched cell's gap can inflate them. In 99 chalcogenide cells the electronic constant was a median 6% above that of a method in VASP, and the static one 9%. In this cell, the program warned that the k-points may be too few for this response.", "electronic_dielectric_constant": 15.4, "static_dielectric_constant": 30.6, "mean_born_charges_e": {"Ge": 2.15, "Se": -2.09, "Te": -1.67}}, "run_times": ["r²SCAN+rVV10 relaxation, perturbation theory with a field and Allen–Feldman sums in our DFT code (100 atoms): 1,040 s on 16 vCPUs (AMD EPYC)."]}